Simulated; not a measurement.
{"formula": "TiV2Au", "space_group": "Ama2", "property": "magnetic ground state among collinear orders", "method": {"name": "r²SCAN", "program": "dft", "known_error": "On metals of V to Ni other than oxides and halides in our tests, it told rightly whether a magnet has a net moment or is an antiferromagnet in 82 of 96, made strong magnets' net moments 14% too large on average, and gave moments to 13 of 22 that have no magnetic order. Its competing phases and elements may have used any of our builds. Put on one zero, their energies agreed within 0.13 meV per atom in nine of ten, but about one magnetic run in fifty ended in another state."}, "notes": ["The moments are spins alone, and a site's is that within a sphere whose radius is about 0.4 of its atom's shortest bond.", "A label such as V1 counts that element's sites, in the structure's order.", "The values with spin–orbit coupling rest on a further run, with no atom moved and the spins started along c. All the others leave it out.", "Plain r²SCAN's moments in the antiferromagnetic metals that we tested were about right where the measured ones are large, but 1 to 2 μB too high where those are about 2 μB or less. Plain r²SCAN also gives moments, small or large, to many metals that have no magnetic order."], "caution": "Some of these results are doubtful; see the notes after them.", "values": {"magnetic_order": "antiferromagnetic", "kind_of_order_is_decided_in_this_method": false, "net_moment_μB_per_formula_unit": 0.0, "site_moments_μB": {"Ti": [0.11, -0.11], "V1": [1.42, -1.42], "V2": [1.02, -1.02]}, "with_spin_orbit": {"sizes_of_spin_moments_μB": {"V": {"from": 1.03, "to": 1.41}}}, "without_it_on_the_same_k_points": {"sizes_of_spin_moments_μB": {"V": {"from": 1.04, "to": 1.42}}}, "list_of_orders": [{"order": "the ground state's order (spins opposed in all of the V1–V1 pairs at 2.47 Å, half of the V1–V2 pairs at 2.92 Å, all of the V2–V2 pairs at 2.98 Å, half of the V1–V2 pairs at 3.10 Å and all of the V2–V2 pairs at 4.65 Å)", "energy_meV_per_magnetic_atom": -37}, {"order": "spins opposed in all of the V1–V1 pairs at 2.47 Å, half of the V1–V2 pairs at 2.92 Å, all of the V2–V2 pairs at 2.98 Å, half of the V1–V2 pairs at 3.10 Å and none of the V2–V2 pairs at 4.65 Å", "energy_meV_per_magnetic_atom": -33}, {"order": "spins opposed in all of the V1–V1 pairs at 2.47 Å, half of the V1–V2 pairs at 2.92 Å, none of the V2–V2 pairs at 2.98 Å, half of the V1–V2 pairs at 3.10 Å and none of the V2–V2 pairs at 4.65 Å", "energy_meV_per_magnetic_atom": -33}, {"order": "spins opposed in none of the V1–V1 pairs at 2.47 Å, all of the V1–V2 pairs at 2.92 Å, none of the V2–V2 pairs at 2.98 Å, all of the V1–V2 pairs at 3.10 Å and none of the V2–V2 pairs at 4.65 Å (0.8 to 1.1 μB on V)", "energy_meV_per_magnetic_atom": 0}]}, "structure": {"cell": {"a": 4.937, "b": 7.052, "c": 6.985}, "sites": [["Ti", "4b", 0.25, 0.1297, 0], ["V", "4a", 0, 0, 0.3873], ["V", "4b", 0.25, 0.3827, 0.2502], ["Au", "4b", 0.25, 0.256, 0.6278]], "relaxed_in": "r²SCAN", "starting_structure": "a calculated one from the Open Quantum Materials Database"}, "ground_state": {"method": "r²SCAN", "program": "dft", "energy_above_hull_meV_per_atom": 14}, "notes_on_the_results": {"notes": ["By their coarse meshes of k-points, the list's energies can be several meV off.", "The magnetic order is undecided, since the lowest states are too close to rank with confidence. One of them has a net moment of 0.5 μB per formula unit, and the values are for another. Spins are opposed in all of the V1–V1 pairs at 2.47 Å and in half of the V1–V2 pairs at 2.94 Å. The spins form alternating (102) layers, 1.4 Å apart.", "This is the lowest state found from 11 collinear starts. The list's distances and energies, per V, are from rougher runs with fewer k-points, on the structure relaxed from parallel spins. With the two compared states relaxed and with the full k-points, this state lies 41 meV per V below the state that parallel spins led to. Some spins of a parallel start turned over by themselves, so there is no relaxed parallel state to compare with. The list leaves out further states, from −8.4 up."]}}